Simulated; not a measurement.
{"formula": "Sc2MoB6", "space_group": "P6/mmm", "property": "Bader charges", "method": {"name": "r²SCAN, with Bader's analysis of the density", "program": "our DFT code", "known_error": "In our tests on over 100 crystals, our DFT code's and VASP's mean charges of an element differed by 0.01 e in the median, and by about 0.3 e at most, in perchlorates, where our DFT code's match a calculation with all the electrons."}, "notes": ["A Bader charge is not an oxidation state: in a salt it's usually smaller, and in an alloy it also counts how the atoms share the space.", "Our own script averages the atoms' charges, and gives any maximum of the density on a bond between two like atoms of a non-metal or metalloid to those atoms.", "Electrons between the atoms, as in an electride, count as an atom's unless the density has a maximum there."], "caution": "The crystal's structure or ground state is in some doubt; see the notes after the results.", "values": {"mean_charges_e": {"Sc": 1.56, "Mo": 0.98, "B": -0.68}, "mean_basin_volumes_Å3": {"Sc": 8.8, "Mo": 13.1, "B": 8.9}}, "structure": {"cell": {"a": 5.34, "c": 3.401}, "sites": [["Sc", "2c", "1/3", "2/3", 0], ["Mo", "1a", 0, 0, 0], ["B", "6k", 0.3294, 0, 0.5]], "relaxed_in": "r²SCAN", "starting_structure": "a calculated one from the Alexandria database"}, "ground_state": {"method": "r²SCAN", "program": "our DFT code", "energy_above_hull_meV_per_atom": 46, "magnetic_order": "none"}, "notes_on_the_results": {"notes": ["The remaining notes are on the crystal's structure and ground state.", "The crystal lies 46 meV per atom above another structure of this formula, one from our own calculations in space group R-3m."]}, "run_times": {"this_property": ["Our DFT code, r²SCAN single point with Bader charges (9 atoms, 1,215 k-points): 8 s on 4 vCPUs (AMD EPYC)."]}}